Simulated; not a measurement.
{"formula": "ScMnC", "space_group": "C2/m", "property": "Bader charges", "method": {"name": "r²SCAN, with Bader's analysis of the density", "program": "our DFT code", "known_error": "In our tests on over 100 crystals, our DFT code's and VASP's mean charges of an element differed by 0.01 e in the median, and by about 0.3 e at most, in perchlorates, where our DFT code's match a calculation with all the electrons."}, "notes": ["A Bader charge is not an oxidation state: in a salt it's usually smaller, and in an alloy it also counts how the atoms share the space.", "Our own script averages the atoms' charges, and gives any maximum of the density on a bond between two like atoms of a non-metal or metalloid to those atoms.", "Electrons between the atoms, as in an electride, count as an atom's unless the density has a maximum there.", "The remaining notes are on the crystal's structure and ground state.", "r²SCAN can give a metal moments that are too large, or that the real one lacks, and can choose the wrong order."], "structure": {"cell": {"a": 8.913, "b": 3.095, "c": 6.113, "beta": 121.81}, "sites": [["Sc", "4i", 0.0751, 0, 0.3546], ["Mn", "4i", 0.3227, 0, 0.9236], ["C", "4i", 0.3177, 0, 0.2749]], "relaxed_in": "r²SCAN", "starting_structure": "a calculated one from the Alexandria database"}, "values": {"mean_charges_e": {"Sc": 1.54, "Mn": 0.22, "C": -1.75}, "mean_basin_volumes_Å3": {"Sc": 10.1, "Mn": 12.7, "C": 13.0}}, "ground_state": {"method": "r²SCAN", "program": "our DFT code", "energy_above_hull_meV_per_atom": 137, "magnetic_order": "antiferromagnetic"}, "run_times": {"this_property": ["Our DFT code, r²SCAN single point with Bader charges (12 atoms, 768 k-points, spin-polarised): 68 s on 16 vCPUs (AMD EPYC)."]}}